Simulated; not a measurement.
{"formula": "WOCl4", "space_group": "I4", "property": "second-order optical susceptibility", "method": {"name": "r²SCAN perturbation theory to third order, for the electrons at low frequency with the ions held, on the structure from r²SCAN+rVV10", "program": "The DFT code, with our own scripts for the figures over directions", "known_error": "In our tests on 17 crystals with gaps over 1.5 eV in r²SCAN, a main entry was typically 15% from the one measured with infrared light and at worst 3 times it, in NaNO₂, and small entries were far rougher."}, "notes": ["The response has local fields but no excitons, and keeps r²SCAN's own gap, which is about 2.1 eV on its k-mesh, though a mesh can miss the band edges.", "d is half of χ⁽²⁾, in Voigt's notation with x, y and z along a, b and c. Symmetry, and Kleinman's at low frequency, gives the entries that aren't listed, and all change sign in the inverted crystal.", "A powder's d is Kurtz and Perry's root mean square over orientations, which ignores phase matching. The largest d is a size, without its sign.", "Miller's ratio is the powder's d over the cube of the mean linear susceptibility.", "The values leave out spin–orbit coupling.", "The remaining notes are on the crystal's structure and ground state.", "The gap of a halide in r²SCAN+rVV10 is typically 25 to 35% too narrow, by our tests."], "caution": "The crystal's structure or ground state is in some doubt; see the notes after the results.", "structure": {"cell": {"a": 8.429, "c": 3.901}, "sites": [["W", "2a", 0, 0, 0], ["O", "2a", 0, 0, 0.4438], ["Cl", "8c", 0.0705, 0.7396, 0.9256]], "relaxed_in": "r²SCAN+rVV10", "starting_structure": "a measured one from the Crystallography Open Database"}, "values": {"powder_d_pm_per_V": 7.42, "largest_d_with_pump_and_harmonic_polarised_alike_pm_per_V": 8.97, "light_polarised_for_that_d": "at θ = 42° from z, at any φ", "d_pm_per_V": {"d33": -7.18, "d31": -6.03}, "refractive_indices_for_light_polarised": {"across c": 2.07, "along c": 1.966}, "miller_ratio_pm_per_V": 0.239}, "ground_state": {"method": "r²SCAN+rVV10", "program": "dft", "energy_above_hull_meV_per_atom": 0, "magnetic_order": "none"}, "notes_on_the_results": {"notes": ["The remaining notes are on the crystal's structure and ground state.", "Learned potentials relaxed some other structures of this formula and put them higher, and DFT didn't calculate them, so one may still be lower."]}, "run_times": {"this_property": ["r²SCAN DFPT Raman tensors and χ⁽²⁾ with their ground state (6 atoms, 81 k-points, 192-point k-mesh for the density and further k-points of its own for the field's response): 29 s on 16 vCPUs (AMD EPYC)."]}}